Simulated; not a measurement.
{"formula": "Mn5Rh6Sn", "space_group": "Immm", "property": "magnetic ground state among collinear orders", "method": {"name": "r²SCAN", "program": "dft", "known_error": "On metals of V to Ni other than oxides and halides in our tests, it told rightly whether a magnet has a net moment or is an antiferromagnet in 82 of 96, made strong magnets' net moments 14% too large on average, and gave moments to 13 of 22 that have no magnetic order. Its competing phases and elements may have used any of our builds. Put on one zero, their energies agreed within 0.13 meV per atom in nine of ten, but about one magnetic run in fifty ended in another state."}, "notes": ["The moments are spins alone, and a site's is that within a sphere whose radius is about 0.4 of its atom's shortest bond.", "A label such as Mn1 counts that element's sites, in the structure's order.", "The values with spin–orbit coupling rest on a further run, with no atom moved and the spins started along c. All the others leave it out.", "Plain r²SCAN's moments in the antiferromagnetic metals that we tested were about right where the measured ones are large, but 1 to 2 μB too high where those are about 2 μB or less. Plain r²SCAN also gives moments, small or large, to many metals that have no magnetic order.", "r²SCAN's large moments on Mn made several metals' volumes over 5% too large in our tests."], "caution": "Some of these results are doubtful; see the notes after them.", "values": {"magnetic_order": "antiferromagnetic", "kind_of_order_is_decided_in_this_method": true, "net_moment_μB_per_formula_unit": 0.0, "site_moments_μB": {"Mn1": [3.94, -3.94], "Mn2": [3.93, -3.93], "Mn3": [3.95, -3.95], "Rh1": [0.2, -0.2], "Rh2": [0.56, -0.56, 0.4, -0.4]}, "with_spin_orbit": {"sizes_of_spin_moments_μB": {"Mn": 3.94, "Rh": {"from": 0.2, "to": 0.56}}}, "without_it_on_the_same_k_points": {"sizes_of_spin_moments_μB": {"Mn": 3.94, "Rh": {"from": 0.2, "to": 0.56}}}, "list_of_orders": [{"order": "parallel spins", "energy_meV_per_magnetic_atom": 0}, {"order": "the ground state's order (spins opposed in none of the Mn2–Mn3 pairs at 3.05 Å, none at 3.07 Å and half of the Mn1–Mn3 pairs at 3.07 Å)", "energy_meV_per_magnetic_atom": 1.0}, {"order": "spins opposed in all of the Mn2–Mn3 pairs at 3.05 Å, none at 3.07 Å and none of the Mn1–Mn3 pairs at 3.07 Å", "energy_meV_per_magnetic_atom": 11.7}]}, "structure": {"cell": {"a": 4.3, "b": 6.225, "c": 12.969}, "sites": [["Mn", "2a", 0, 0, 0], ["Mn", "4i", 0, 0, 0.3304], ["Mn", "4j", 0.5, 0, 0.1679], ["Rh", "4h", 0, 0.2562, 0.5], ["Rh", "8l", 0, 0.2474, 0.1671], ["Sn", "2d", 0.5, 0, 0.5]], "relaxed_in": "r²SCAN", "starting_structure": "a calculated one from the Alexandria database"}, "ground_state": {"method": "r²SCAN", "program": "dft", "energy_above_hull_meV_per_atom": 4}, "notes_on_the_results": {"notes": ["By their coarse meshes of k-points, the list's energies can be several meV off.", "Spins are parallel out to 3.01 Å, and opposed in half of the Mn1–Mn3 pairs at 3.06 Å and in none of the Mn2–Mn3 pairs at 3.11 Å. The spins form (001) layers 2.2 Å apart, three up and three down.", "This is the lowest state found from 24 collinear starts. The list's distances and energies, per Mn, are from rougher runs with fewer k-points, on the structure relaxed from parallel spins. With the two compared states relaxed and with the full k-points, this state lies 6.7 meV per Mn below parallel spins. The list leaves out further states, from +15.4 up.", "In its magnetic order, a distortion shifts atoms by up to 0.02 Å, which is averaged out in the structure that is given."]}}